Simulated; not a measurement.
{"material": "amorphous SiO₂/largely crystalline HfO₂ with an oxide layer of 50% Gd and 50% Yb", "family": "dipole layers between amorphous silica and largely crystalline hafnia", "design": {"dopant": "Gd", "codopant": "Yb", "share": 50}, "added_cations_1e14_per_cm2": {"Gd": 3.63, "Yb": 3.63}, "method": "Learned potentials made this structure. NEP89 quenched the two films, and PET-MAD relaxed them, and then, with every mass set to 25 u, melted the middle of the stack at 5000 K, held it at 3200 K for 4.5 ps, cooled it to 1400 K in 9 ps and then to 100 K, and relaxed it. r²SCAN in VASP at 420 eV (PAW, Γ point, dipole correction) then relaxed it for up to 12 steps, towards 0.12 eV/Å. Atoms tagged 0 stayed where the potentials put them, and those tagged 2 moved as one body. A threshold shift is the vacuum step of a blank, which is the same stack with a layer of HfO₂, less this stack's. The learned potential is poor for open 4f shells, so it melted Y in place of Gd, and only the DFT relaxation tells the two apart. There Gd is trivalent, with its 4f electrons held in the core, so their levels are left out of the gap. The learned potential is poor for open 4f shells, so it melted Lu in place of Yb, and only the DFT relaxation tells the two apart. There Yb is trivalent, with its 4f electrons held in the core, so their levels are left out of the gap. Our DFT code has no PAW file of Eu, Gd or Yb with 4f in the core, so VASP calculated these cells. The undoped ones are our DFT code's.", "check_against_measurements": "This method missed its check: for six elements, differences between mean shifts were 0.32 V off, where 0.25 was allowed and predicting no change gives 0.44. That supports a large change's direction, and not its size. The other quantities are unchecked. Measured with Gd alone, in other stacks: about −0.35 V from a cap of unknown dose, though +0.11 V without the gate's silicon overlayer (Caraveo-Frescas et al., Applied Physics Letters, 2012). No measured shift was compared for Yb.", "limits": "There is no silicon channel, gate metal or fixed charge, and the layer was put at the interface by hand. The potentials have no explicit long-range electrostatics. PET-MAD's energies favour large dipoles more than r²SCAN's do, so it probably exaggerates differences between layers. The slab's free faces can set its gap. The melt's height is fixed by an assumed volume for each oxide, which the added thickness mostly repeats.", "note": "This is one small glass. Its step scatters from glass to glass by 0.6 to 1.2 V, depending on the layer, so only the mean of many is a prediction. A state's shares are of its weight inside VASP's PAW spheres, and another division would give other shares.", "zero_of_the_shifts": "The blank only adds HfO₂ to HfO₂, which should shift nothing, yet its vacuum step lies 0.26 ± 0.05 V from that of the stack with no layer, for an unknown cause. So the zero of these shifts is unsure by about that much, and those from the blank were mostly more negative than the measured ones.", "threshold_shift_of_all_cells_V": {"mean": -0.424, "standard_error": 0.083, "cells": 128, "mean_from_the_stack_with_no_layer": -0.159}, "r2SCAN": {"vacuum_step_hafnia_less_silica_eV": -1.928, "slab_gap_eV": 4.299, "highest_filled_state_shares": {"O": 0.93, "Si": 0.01, "Hf": 0.01, "Gd": 0.0, "Yb": 0.05}, "lowest_empty_state_shares": {"O": 0.15, "Si": 0.0, "Hf": 0.85, "Gd": 0.0, "Yb": 0.0}, "threshold_shift_V": 1.044, "largest_force_left_eV_per_angstrom": 0.408, "dopants": {"Gd": {"effective_coordination_number": 5.33, "oxygen_bond_angstrom": 2.308, "share_of_its_oxygens_on_Si": 0.48, "share_of_its_oxygens_on_Hf": 0.62}, "Yb": {"effective_coordination_number": 4.97, "oxygen_bond_angstrom": 2.188, "share_of_its_oxygens_on_Si": 0.5, "share_of_its_oxygens_on_Hf": 0.6}}, "Si_O_Si_bridges": 41, "oxygens_on_one_Si": 14, "O_O_bonds": 0}, "structure_from_the_learned_potentials": {"cell_angstrom": [10.5, 10.5, 29.0], "elements": "O Si O O O O Si O O O Si O O Si O O Si Si Si O O Si O O O Si Si O Si O O O Si O O Si Si O O Si O Si O Si O O O O Si Si O O Si O O Si O O Si O O O O O O O Si O O O Si O O O Hf O O O O O Hf O O Hf O O Hf O O O Hf O O O Hf O O O Hf O Hf O O O O O O O O O O O Hf O O Hf Hf Hf O O Hf O O Hf Hf Hf Hf Hf Hf Hf O O O Hf Hf Hf O O O O O O Hf O Gd O O Gd O Yb O O Yb O O Gd O Yb Yb O Gd O O O", "tags": "01001000101100110111010010110011010010011000100000010010000101110110111111221222111211221221211221211122211212222211212222212122211111112111121211111111111111111111", "positions_angstrom": [[7.891, 5.193, 6.267], [9.33, 1.686, 10.216], [6.822, 0.282, 7.997], [1.609, 0.13, 7.948], [1.604, 1.508, 10.288], [0.536, 1.276, 5.826], [8.693, 3.921, 6.932], [8.406, 7.182, 7.969], [1.89, 0.23, 13.661], [0.491, 7.145, 7.861], [9.193, 4.588, 10.025], [7.787, 1.912, 9.798], [2.058, 3.404, 5.318], [9.74, 7.282, 8.907], [10.014, 5.979, 9.908], [7.155, 9.272, 9.966], [4.563, 2.6, 8.206], [3.236, 10.047, 13.022], [3.931, 4.028, 10.689], [7.881, 4.968, 10.863], [5.439, 8.671, 7.701], [8.512, 9.348, 10.852], [3.94, 5.146, 5.179], [1.858, 6.798, 5.588], [3.412, 5.283, 9.811], [4.308, 0.776, 5.877], [6.856, 4.463, 11.982], [8.078, 8.736, 12.313], [6.03, 9.64, 8.851], [7.02, 7.79, 5.794], [3.951, 0.956, 12.461], [7.081, 2.334, 15.869], [7.302, 1.797, 8.263], [9.602, 8.514, 9.961], [4.41, 7.724, 5.433], [0.564, 7.515, 6.265], [3.734, 8.797, 10.278], [9.622, 7.086, 5.637], [4.414, 2.258, 5.129], [5.475, 2.736, 15.941], [9.197, 0.338, 11.155], [1.221, 1.483, 8.75], [6.127, 2.892, 8.304], [3.434, 6.524, 5.915], [7.442, 3.124, 12.768], [3.928, 3.719, 7.252], [5.436, 10.142, 5.52], [4.317, 1.161, 7.469], [8.194, 6.815, 6.388], [3.628, 3.622, 5.663], [8.135, 2.38, 6.979], [9.885, 5.319, 15.119], [0.884, 2.815, 6.247], [3.536, 6.479, 7.525], [10.063, 1.368, 8.823], [1.424, 10.497, 6.326], [8.848, 4.271, 8.492], [2.868, 0.084, 5.589], [5.616, 8.594, 6.084], [9.822, 3.2, 10.74], [0.703, 9.109, 6.007], [8.838, 9.04, 14.889], [3.015, 3.82, 11.958], [4.69, 10.015, 9.738], [10.112, 3.799, 6.158], [3.932, 2.738, 9.674], [3.558, 6.724, 9.116], [1.507, 2.741, 7.763], [4.73, 7.46, 10.068], [3.016, 9.172, 11.661], [7.568, 8.986, 13.849], [2.575, 8.038, 9.374], [6.886, 9.991, 16.712], [8.39, 1.143, 18.131], [10.13, 0.689, 22.342], [8.382, 10.073, 22.055], [10.121, 3.415, 19.54], [6.63, 9.751, 23.867], [8.381, 7.349, 21.863], [8.377, 2.1, 21.856], [1.509, 7.222, 19.651], [1.579, 6.271, 17.959], [1.434, 3.014, 14.083], [4.879, 8.604, 23.444], [4.94, 6.168, 18.044], [10.09, 0.926, 20.244], [1.378, 8.605, 23.448], [1.378, 4.827, 22.058], [1.089, 9.041, 18.801], [4.879, 10.074, 22.052], [8.378, 3.35, 23.442], [9.519, 2.056, 15.047], [8.38, 4.824, 22.055], [3.165, 8.598, 19.958], [8.281, 7.364, 19.766], [3.13, 2.058, 23.811], [3.134, 7.309, 23.82], [3.18, 5.521, 15.41], [6.629, 5.938, 22.346], [1.382, 1.161, 18.288], [8.402, 0.548, 15.794], [4.718, 1.399, 15.415], [4.877, 4.826, 22.056], [6.626, 7.31, 23.815], [6.628, 2.058, 23.809], [3.196, 6.099, 20.204], [8.154, 6.398, 17.98], [4.875, 7.351, 21.86], [3.144, 3.417, 19.377], [4.877, 2.1, 21.855], [10.125, 2.057, 23.814], [1.378, 10.075, 22.055], [3.128, 0.689, 22.34], [1.376, 7.353, 21.865], [2.81, 10.211, 16.636], [8.459, 2.347, 19.759], [8.38, 8.603, 23.446], [1.395, 4.603, 15.175], [3.128, 9.751, 23.868], [1.375, 2.102, 21.858], [4.878, 3.35, 23.441], [10.131, 9.75, 23.871], [10.126, 7.308, 23.824], [10.174, 10.364, 18.475], [10.128, 5.94, 22.349], [1.369, 2.464, 19.775], [1.377, 3.353, 23.444], [6.631, 0.687, 22.34], [3.128, 5.941, 22.348], [6.625, 10.109, 18.683], [10.112, 6.566, 20.203], [6.74, 3.444, 19.335], [6.669, 1.006, 20.233], [6.572, 5.089, 18.102], [4.809, 7.472, 19.698], [4.86, 2.306, 19.686], [6.628, 4.499, 23.869], [6.635, 6.06, 20.099], [3.137, 1.001, 20.237], [5.299, 3.648, 14.584], [5.092, 3.56, 17.296], [10.128, 4.498, 23.871], [3.022, 10.136, 18.615], [3.127, 4.499, 23.871], [5.728, 1.758, 13.297], [5.467, 4.045, 11.268], [4.89, 0.896, 18.342], [8.536, 6.954, 15.872], [7.006, 5.271, 16.014], [5.327, 5.815, 14.691], [8.646, 9.062, 18.749], [6.667, 7.815, 14.603], [2.027, 2.044, 12.245], [10.213, 10.486, 16.504], [7.013, 0.042, 14.013], [1.364, 1.274, 15.692], [6.537, 8.592, 20.009], [3.112, 4.918, 17.731], [8.322, 3.74, 14.693], [4.842, 8.939, 18.127], [4.816, 9.743, 15.919], [1.689, 3.49, 16.714], [4.153, 9.182, 13.99], [6.681, 5.554, 13.133]]}, "structure_after_r2SCAN": {"cell_angstrom": [10.5, 10.5, 29.0], "elements": "O Si O O O O Si O O O Si O O Si O O Si Si Si O O Si O O O Si Si O Si O O O Si O O Si Si O O Si O Si O Si O O O O Si Si O O Si O O Si O O Si O O O O O O O Si O O O Si O O O Hf O O O O O Hf O O Hf O O Hf O O O Hf O O O Hf O O O Hf O Hf O O O O O O O O O O O Hf O O Hf Hf Hf O O Hf O O Hf Hf Hf Hf Hf Hf Hf O O O Hf Hf Hf O O O O O O Hf O Gd O O Gd O Yb O O Yb O O Gd O Yb Yb O Gd O O O", "tags": "01001000101100110111010010110011010010011000100000010010000101110110111111221222111211221221211221211122211212222211212222212122211111112111121211111111111111111111", "positions_angstrom": [[7.891, 5.193, 6.267], [9.338, 1.714, 10.215], [6.822, 0.282, 7.997], [1.609, 0.13, 7.948], [1.603, 1.529, 10.289], [0.536, 1.276, 5.826], [8.693, 3.921, 6.932], [8.406, 7.182, 7.969], [1.977, 0.267, 13.637], [0.491, 7.145, 7.861], [9.181, 4.604, 10.013], [7.793, 1.921, 9.797], [2.058, 3.404, 5.318], [9.74, 7.282, 8.907], [10.002, 5.996, 9.928], [7.16, 9.308, 9.978], [4.563, 2.6, 8.206], [3.331, 10.128, 12.978], [3.977, 3.994, 10.707], [7.812, 4.975, 10.761], [5.439, 8.671, 7.701], [8.543, 9.377, 10.82], [3.94, 5.146, 5.179], [1.858, 6.798, 5.588], [3.607, 5.283, 9.815], [4.308, 0.776, 5.877], [6.882, 4.525, 11.978], [8.144, 8.756, 12.281], [6.03, 9.64, 8.851], [7.02, 7.79, 5.794], [3.978, 1.059, 12.405], [7.294, 2.383, 15.89], [7.302, 1.797, 8.263], [9.62, 8.546, 9.923], [4.41, 7.724, 5.433], [0.564, 7.515, 6.265], [3.763, 8.806, 10.273], [9.622, 7.086, 5.637], [4.414, 2.258, 5.129], [5.7, 2.815, 15.938], [9.22, 0.365, 11.153], [1.221, 1.483, 8.75], [6.127, 2.892, 8.304], [3.434, 6.524, 5.915], [7.587, 3.275, 12.798], [3.928, 3.719, 7.252], [5.436, 10.142, 5.52], [4.317, 1.161, 7.469], [8.194, 6.815, 6.388], [3.628, 3.622, 5.663], [8.135, 2.38, 6.979], [10.099, 5.359, 15.078], [0.884, 2.815, 6.247], [3.536, 6.479, 7.525], [10.064, 1.389, 8.82], [1.424, 10.497, 6.326], [8.848, 4.271, 8.492], [2.868, 0.084, 5.589], [5.616, 8.594, 6.084], [9.818, 3.231, 10.746], [0.703, 9.109, 6.007], [9.031, 9.162, 14.769], [2.957, 3.859, 11.899], [4.685, 10.038, 9.716], [10.112, 3.799, 6.158], [3.963, 2.718, 9.688], [3.635, 6.723, 9.113], [1.507, 2.741, 7.763], [4.804, 7.504, 10.041], [3.071, 9.199, 11.661], [7.699, 9.072, 13.813], [2.604, 7.994, 9.414], [7.218, 10.017, 16.684], [8.68, 1.224, 18.064], [10.417, 0.818, 22.227], [8.669, 10.202, 21.94], [10.405, 3.496, 19.415], [6.917, 9.88, 23.752], [8.668, 7.478, 21.748], [8.665, 2.228, 21.741], [1.777, 7.351, 19.565], [1.829, 6.421, 17.879], [1.691, 3.079, 14.167], [5.166, 8.732, 23.329], [5.235, 6.285, 17.938], [10.388, 1.041, 20.152], [1.666, 8.734, 23.333], [1.665, 4.956, 21.943], [1.374, 9.157, 18.742], [5.166, 10.203, 21.937], [8.666, 3.479, 23.327], [9.688, 2.115, 14.914], [8.667, 4.953, 21.94], [3.45, 8.69, 19.886], [8.567, 7.46, 19.68], [3.418, 2.187, 23.696], [3.421, 7.438, 23.705], [3.398, 5.58, 15.45], [6.916, 6.067, 22.231], [1.666, 1.229, 18.191], [8.652, 0.619, 15.715], [4.88, 1.523, 15.382], [5.164, 4.955, 21.941], [6.913, 7.439, 23.7], [6.915, 2.187, 23.694], [3.474, 6.206, 20.077], [8.433, 6.48, 17.922], [5.162, 7.48, 21.745], [3.421, 3.509, 19.323], [5.164, 2.229, 21.74], [10.413, 2.186, 23.699], [1.666, 10.204, 21.94], [3.416, 0.818, 22.225], [1.663, 7.482, 21.75], [3.1, 10.245, 16.593], [8.748, 2.445, 19.659], [8.668, 8.732, 23.331], [1.594, 4.671, 15.217], [3.415, 9.88, 23.753], [1.663, 2.231, 21.743], [5.165, 3.479, 23.326], [10.418, 9.878, 23.756], [10.414, 7.436, 23.709], [10.449, 10.46, 18.401], [10.416, 6.069, 22.234], [1.65, 2.555, 19.652], [1.664, 3.482, 23.329], [6.918, 0.816, 22.225], [3.415, 6.07, 22.233], [6.914, 10.2, 18.623], [10.395, 6.665, 20.122], [7.052, 3.547, 19.247], [6.955, 1.117, 20.139], [6.85, 5.195, 18.039], [5.097, 7.58, 19.597], [5.149, 2.414, 19.561], [6.915, 4.628, 23.754], [6.904, 6.164, 20.011], [3.429, 1.103, 20.132], [5.55, 3.766, 14.612], [5.329, 3.636, 17.31], [10.416, 4.627, 23.756], [3.307, 10.214, 18.553], [3.414, 4.628, 23.756], [5.807, 1.874, 13.218], [5.48, 3.888, 11.419], [5.197, 0.992, 18.245], [8.819, 7.064, 15.821], [7.267, 5.366, 15.964], [5.516, 5.921, 14.698], [8.958, 9.155, 18.724], [6.829, 7.919, 14.633], [2.008, 2.086, 12.249], [10.446, 10.552, 16.438], [7.102, 0.109, 13.994], [1.668, 1.323, 15.708], [6.829, 8.678, 19.924], [3.372, 5.06, 17.728], [8.501, 3.806, 14.695], [5.131, 9.044, 18.087], [5.129, 9.827, 15.834], [1.903, 3.633, 16.798], [4.32, 9.312, 13.917], [6.657, 5.722, 13.006]]}, "run_times": ["melt and quench of 2 cells with the learned potential PET-MAD, 64 runs (164 atoms): 2,868 to 4,470 s each on 4 vCPUs (AMD EPYC, Intel Xeon).", "r²SCAN relaxation in VASP, 128 runs (164 atoms): 917 to 5,126 s each on 16 vCPUs (AMD EPYC, Intel Xeon).", "HSE06 single point in VASP, 4 runs (164 atoms): 1,371 to 2,022 s each on 16 vCPUs (AMD EPYC, Intel Xeon)."]}